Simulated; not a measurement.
{"formula": "MnNi3", "space_group": "Pmmm", "property": "electric field gradients and quadrupole couplings", "method": {"name": "r²SCAN", "program": "our DFT code", "known_error": "In our tests on 74 crystals, none a known magnet or with a U, 83 quadrupole couplings lay typically 10% from the measured ones, but small ones can be far off, and in four salts with nearly degenerate d orbitals Fe's Mössbauer splittings were mostly 1.6 to 3 times too large."}, "notes": ["The gradients are for atoms at rest. Vzz is the tensor's principal value of largest size. A coupling is the size of eQVzz/h, for the isotope's tabulated quadrupole moment Q (Stone, IAEA, INDC(NDS)-0833, 2021). A site's number counts its element's sites in the structure's order.", "The gradients are those of the magnetic state, whose order, uneven filling of the orbitals or slight distortion can give a site a gradient or an asymmetry that the structure's symmetry forbids. Where it makes a site's atoms differ, the largest is given. An NQR line leaves out the hyperfine field of that order, which would split it.", "The remaining notes are on the crystal's structure and ground state.", "r²SCAN can give a metal moments that are too large, or that the real one lacks, and can choose the wrong order."], "caution": "Some of these results are doubtful; see the notes after them.", "values": {"sites": {"Mn": {"Vzz_1e21_V_per_m2": 0.74, "asymmetry": 0.55, "Vzz_axis": "along a (towards a neighbouring Mn)", "isotope": "55Mn", "quadrupole_coupling_size_MHz": 5.87, "highest_NQR_line_MHz": 1.67}, "Ni1": {"Vzz_1e21_V_per_m2": -0.59, "asymmetry": 0.55, "isotope": "61Ni", "quadrupole_coupling_size_MHz": 2.32, "highest_NQR_line_MHz": 1.22}, "Ni2": {"Vzz_1e21_V_per_m2": 2.65, "asymmetry": 0.55, "isotope": "61Ni", "quadrupole_coupling_size_MHz": 10.4, "highest_NQR_line_MHz": 5.44}}}, "structure": {"cell": {"a": 2.581, "b": 3.432, "c": 5.096}, "sites": [["Mn", "1a", 0, 0, 0], ["Ni", "1c", 0, 0, 0.5], ["Ni", "2t", 0.5, 0.5, 0.2621]], "relaxed_in": "r²SCAN", "starting_structure": "a calculated one from the Alexandria database"}, "ground_state": {"method": "r²SCAN", "program": "our DFT code", "energy_above_hull_meV_per_atom": 93, "magnetic_order": "ferromagnetic"}, "notes_on_the_results": {"notes": ["By Löwdin's projections, Mn's d orbitals hold 5.71 electrons, and dxy + dx²−y² − (dxz + dyz)/2 − dz² is 0.00, with z along the axis of Vzz. These counts move charge from anions to cations, so they compare only between sites with like neighbours, and to about 0.03 electron. A positive imbalance makes Vzz more positive, but uneven p orbitals, which aren't counted, often outweigh it.", "The gradient at Ni1 and Ni2 is less sure than the known error says. In our repeats of gradients over 0.3 × 10²¹ V/m² that passed our other checks, our DFT code's and VASP's sizes differed by over a quarter at 17 of 48 sites of Ni and 12 of 44 of Ir, against 4% of all others.", "At Ni1 and Ni2, a coarser mesh of k-points may change the gradient by up to a quarter, or by 0.04 × 10²¹ V/m² where it is small.", "The remaining notes are on the crystal's structure and ground state.", "The crystal lies 93 meV per atom above another structure of this formula, a measured one (COD 1523338) in space group Pm-3m."]}, "run_times": {"this_property": ["Our DFT code, r²SCAN single point with electric field gradients, 2 runs (4 atoms, spin-polarised): 60 s (8,602 k-points) and 85 s (21,824 k-points) on 16 vCPUs (AMD EPYC).", "Our DFT code, r²SCAN single point (4 atoms, 4,536 k-points, spin-polarised): 68 s on 16 vCPUs (Intel Xeon).", "Together these used 57 vCPU-minutes."]}}